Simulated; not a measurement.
{"formula": "PbSnCl4", "space_group": "P2_1/c", "property": "spin–orbit splittings at the band edges", "method": {"name": "r²SCAN with spin–orbit coupling", "program": "dft", "known_error": "In our tests on 11 semiconductors with no atom heavier than tellurium, r²SCAN's split-off energies were typically 5% under the measured ones (in Carrier and Wei, arXiv:cond-mat/0403409), while its gaps are usually too narrow, and its spin splittings have had only one test against measurement (Sakano et al., arXiv:1205.3005)."}, "notes": ["The bands, and so the gap, were made self-consistent with spin–orbit coupling, with no atom moved.", "The crystal has an inversion, which with time reversal keeps every level twofold, so no band's spins are split.", "The remaining notes are on the crystal's structure and ground state.", "Without spin–orbit coupling, the gap in r²SCAN+rVV10 of a halide of Tl or Pb is typically about 10% too narrow.", "With spin–orbit coupling a gap in r²SCAN+rVV10 is usually too narrow, so it needn't be nearer the real one than the gap without."], "structure": {"cell": {"a": 7.009, "b": 7.014, "c": 7.012, "beta": 90.29}, "sites": [["Pb", "2a", 0, 0, 0], ["Sn", "2d", 0.5, 0, 0.5], ["Cl", "4e", 0.1577, 0.1519, 0.3497], ["Cl", "4e", 0.3469, 0.6589, 0.3395]], "relaxed_in": "r²SCAN+rVV10", "starting_structure": "a calculated one from the Alexandria database"}, "values": {"r²SCAN_gap_without_the_coupling_eV": 2.88, "r²SCAN_gap_with_the_coupling_eV": 2.15, "valence_top_at": "Γ", "conduction_bottom_at": "Γ", "valence_spin_splitting_meV": 0, "valence_spin_splitting_coefficient_α_eV_Å": 0, "conduction_spin_splitting_meV": 0, "conduction_spin_splitting_coefficient_α_eV_Å": 0}, "ground_state": {"method": "r²SCAN+rVV10", "program": "dft", "energy_above_hull_meV_per_atom": 56, "magnetic_order": "none"}, "notes_on_the_results": {"notes": ["Without the coupling, neither edge is a threefold level that lies clear of the other bands, so no split-off energy is given."]}, "run_times": {"this_property": ["r²SCAN single point, 2 runs (12 atoms): 5 s (36 k-points) and 12 s (108 k-points) on 4 vCPUs (AMD EPYC).", "r²SCAN single point with band energies (12 atoms, 36 k-points, bands at 85 k-points): 10 s on 16 vCPUs (Intel Xeon).", "r²SCAN single point with band energies (12 atoms, 36 k-points, bands at 10 k-points): 10 s on 4 vCPUs (Intel Xeon).", "r²SCAN+SOC single point with band energies (12 atoms, 36 k-points, with a search for the band edges over many further k-points): 12 s on 16 vCPUs (Intel Xeon).", "Together these used 7.7 vCPU-minutes."]}}